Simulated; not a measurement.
{"property": "binding energies and charge levels of a defect pair", "host": "silicon", "formula": "Si", "space_group": "Fd-3m", "defect": "Se on a site of Si next to an interstitial O", "symbol": "Se_Si–O_i", "method": "The defects' values and the gaps are calculated by DFT, and not measured. The main ones are the hybrid HSE06's, with r²SCAN's beside them where those were obtained. The program is the DFT code, a plane-wave PAW code, at 420 eV, with one mean-value k-point in each supercell. In every functional the cell is held at r²SCAN's lattice, and the host's sites and the distances between them are r²SCAN's. At each charge r²SCAN relaxed many starts in the small cell (sites, bonds made or broken, spins and random moves), and the best of those in the main cell. HSE06 then relaxed the best few at the charges that might be stable, with further starts where a carrier might settle on one atom. In the main cell the lowest states' energies add r²SCAN's change from that k-point to a 2×2×2 mesh. Charged cells have Kumagai and Oba's correction (Phys. Rev. B 89, 195205), by our own code, with the static permittivity. Band edges are the perfect crystal's in the same functional, a hybrid's from a coarse mesh plus r²SCAN's change to a fine one, and they aren't shifted to the measured gap. As a check of the size, r²SCAN's lowest structures were relaxed again in the large cell. There is no spin–orbit coupling, dispersion term or vibrational energy. Each run's spin is collinear and fixed. Open shells with no net spin were tried only on dangling bonds in a covalent crystal, or where some moments had turned over by themselves. Holes on separate anions were mostly tried only with parallel spins, so their net spin is undecided.", "known_error": "Against 60 measured levels of pairs, most of them in Si and none a deep one in an oxide, this method's HSE06 missed by 0.09 eV on average and by at most 0.42, so close levels or spins may be in the wrong order, and 14 of the 60 came out metastable or at or beyond a band's edge. Against 18 measured binding energies HSE06 missed by 0.21 eV on average and by at most 0.74, nearly always binding too strongly. Other functionals' values weren't checked against measurements. Levels in wide-gap oxides and nitrides are probably less sure, since they move with the share of exact exchange. The large cell moved about 95% of r²SCAN's levels and bindings by 0.09 eV or less, though it tends to move a layered host's further. Searching 61 defects again, with three times the random moves, found a lower state in HSE06 for 5 of them, by 0.2 to 0.5 eV, and at 7 of 183 stable charges.", "definitions": "The two parts are nearest neighbours of their kinds of site, and an interstitial lies beside its partner or on an atom beside it. A binding energy is the separate parts' energy less the pair's, so it's positive where they attract. At a fixed charge the parts share it in the cheapest way that their counted states allow, which may leave a hole (h⁺) or an electron (e⁻) to the crystal. At a given Fermi level each has its own stable charge, and electrons come and go at that level. A neutral defect is the lowest of its neutral state and its charged ones with their carriers given to the crystal, at the band's edge or self-trapped. Each charge has the lowest sites, shape and spin that were found for it, so a level may join states on unlike sites. Levels are thermodynamic. Stable charges, structures and unlabelled values are HSE06's. A level at or just beyond an edge is of a localised state, and may lie inside the real gap, above all where HSE06's is too narrow. Another functional's values are for the same charges, from its own valence band, and may lie outside its own gap. They're left out where no such state was obtained in it, or its lowest isn't counted. A state isn't counted if a carrier has over 30% of its weight spread on the far half of the atoms, so shallow, hydrogen-like levels are missing, and such a donor or acceptor shows as charged across the gap. Nor is one in which the host breaks down at an extreme charge, by joining its anions with more holes than the parts bring or by further atoms leaving their sites, though most that have a milder charge's shape do count, as do most pairs with v_O at +2. Such states weren't searched in full. A state's energy is its cell's less the perfect cell's, with its electrons exchanged at the valence band's top and no reservoir for its atoms. Its nearest atoms are in Å from its middle. An atom's moment is the spin in its share of the cell, which can be a neighbour's dangling bond's. A small v is a vacancy.", "notes_with_values_in_HSE06_unless_they_name_another_method": [], "band_gap_eV": {"HSE06": 1.14, "r2SCAN": 0.77}, "binding_energies": {"at_fixed_charge": [{"reaction": "Se_Si(+2) + O_i(0) → Se_Si–O_i(+2)", "binding_eV": {"HSE06": 0.32, "r2SCAN": 0.32, "r2SCAN_in_the_large_cell": 0.32}}, {"reaction": "Se_Si(+1) + O_i(0) → Se_Si–O_i(+1)", "binding_eV": {"HSE06": 0.26, "r2SCAN": 0.26, "r2SCAN_in_the_large_cell": 0.26}}, {"reaction": "Se_Si(0) + O_i(0) → Se_Si–O_i(0)", "binding_eV": {"HSE06": 0.2, "r2SCAN": 0.2, "r2SCAN_in_the_large_cell": 0.2}}], "by_fermi_level_in_HSE06": [{"fermi_level": "the valence band's top", "reaction": "Se_Si(+2) + O_i(0) → Se_Si–O_i(+2)", "binding_eV": {"HSE06": 0.32}}, {"fermi_level": "mid-gap", "reaction": "Se_Si(+1) + O_i(0) → Se_Si–O_i(+2) + e⁻", "binding_eV": {"HSE06": 0.29}}, {"fermi_level": "the conduction band's bottom", "reaction": "Se_Si(0) + O_i(0) → Se_Si–O_i(0)", "binding_eV": {"HSE06": 0.2}}], "between_neutral_defects_in_HSE06": {"binding_eV": {"HSE06": 0.2}, "with_their_carriers_in_the_crystal": []}}, "stable_charges_in_HSE06": [2, 1, 0], "charge_transition_levels": [{"transition": "(+2/+1)", "above_valence_band_eV": {"HSE06": 0.6, "r2SCAN": 0.28, "r2SCAN_in_the_large_cell": 0.27}, "below_conduction_band_in_HSE06_eV": 0.54}, {"transition": "(+1/0)", "above_valence_band_eV": {"HSE06": 0.96, "r2SCAN": 0.64, "r2SCAN_in_the_large_cell": 0.63}, "below_conduction_band_in_HSE06_eV": 0.18}], "parts_alone": {"Se_Si": {"stable_charges_in_HSE06": [2, 1, 0], "charge_transition_levels": [{"transition": "(+2/+1)", "above_valence_band_eV": {"HSE06": 0.54, "r2SCAN": 0.22, "r2SCAN_in_the_large_cell": 0.22}, "below_conduction_band_in_HSE06_eV": 0.61}, {"transition": "(+1/0)", "above_valence_band_eV": {"HSE06": 0.9, "r2SCAN": 0.58, "r2SCAN_in_the_large_cell": 0.57}, "below_conduction_band_in_HSE06_eV": 0.24}]}, "O_i": {"stable_charges_in_HSE06": [0], "charge_transition_levels": []}}, "states": [{"method": "HSE06, with r²SCAN's change to the finer mesh in its energy", "charge": 2, "stable_for_fermi_levels_eV": [0.0, 0.6], "net_spin_μB": 0, "structure": "One Se lies on a 4-fold site of Si, with 4 Si at 2.43 to 2.53 Å and 1 O at 2.92 Å. One O lies between the sites, with 2 Si at 1.59 to 1.64 Å. Those two atoms are 2.92 Å apart. Of the host's other atoms, these have drawn apart: Si–Si from 2.36 to 3.16 Å.", "energy_eV": {"HSE06": -5401.53}, "of_which_Kumagai_Oba_correction_eV": 0.502, "nearest_atoms": ["Se 1.02 0.21 -1.02", "O -1.02 -0.21 1.02", "Si -0.29 -1.43 0.30", "Si -2.05 0.53 2.06", "Si 2.41 -1.22 -2.41", "Si 2.33 1.70 0.55", "Si -0.55 1.70 -2.33", "Si -3.32 1.73 0.52", "Si -0.52 1.73 3.32", "Si -1.83 -2.57 -1.03", "Si 1.03 -2.57 1.83", "Si -3.25 -1.08 3.26"]}, {"method": "HSE06, with r²SCAN's change to the finer mesh in its energy", "charge": 1, "stable_for_fermi_levels_eV": [0.6, 0.96], "net_spin_μB": 1, "structure": "One O lies between the sites, with 2 Si at 1.60 to 1.63 Å. One Se lies on a 4-fold site of Si, with 4 Si at 2.42 to 2.59 Å and 1 O at 2.90 Å. Those two atoms are 2.90 Å apart. Of the host's other atoms, these have drawn apart: Si–Si from 2.36 to 3.16 Å. Its largest moments, in μB, are 0.18 on Si and 0.17 on Si.", "energy_eV": {"HSE06": -5400.93}, "of_which_Kumagai_Oba_correction_eV": 0.155, "nearest_atoms": ["O 1.02 0.19 -1.01", "Se -1.02 -0.19 1.01", "Si 0.29 1.41 -0.29", "Si 2.06 -0.51 -2.07", "Si -2.39 1.27 2.38", "Si -2.34 -1.69 -0.63", "Si 0.62 -1.69 2.33", "Si 3.34 -1.71 -0.54", "Si 0.53 -1.71 -3.35", "Si 1.84 2.57 0.98", "Si -0.99 2.57 -1.85"]}, {"method": "HSE06, with r²SCAN's change to the finer mesh in its energy", "charge": 0, "stable_for_fermi_levels_eV": [0.96, 1.14], "net_spin_μB": 0, "structure": "One O lies between the sites, with 2 Si at 1.60 to 1.63 Å. One Se lies on a 4-fold site of Si, with 4 Si at 2.43 to 2.62 Å and 1 O at 2.91 Å. Those two atoms are 2.91 Å apart. Of the host's other atoms, these have drawn apart: Si–Si from 2.36 to 3.16 Å.", "energy_eV": {"HSE06": -5399.967}, "of_which_Kumagai_Oba_correction_eV": 0, "nearest_atoms": ["O 1.02 0.18 -1.02", "Se -1.02 -0.18 1.02", "Si 0.28 1.40 -0.28", "Si 2.06 -0.50 -2.07", "Si -2.38 1.32 2.38", "Si -2.33 -1.70 -0.67", "Si 0.67 -1.70 2.33", "Si 3.35 -1.70 -0.55", "Si 0.55 -1.70 -3.36", "Si 1.85 2.57 0.97", "Si -0.97 2.57 -1.85"], "next_state_found": {"method": "HSE06, with r²SCAN's change to the finer mesh in its energy", "higher_by_eV": {"HSE06": 0.25}, "net_spin_μB": 0, "structure": "One Si lies between the sites, with 1 O at 1.67 Å and 4 Si at 2.31 to 2.92 Å. One Se lies on a 4-fold site of Si, with 3 Si at 2.38 to 2.43 Å and 1 O at 2.71 Å. One O lies between the sites, with 2 Si at 1.65 to 1.67 Å. A 4-fold site of Si is empty, 1.03 Å from the Si, 2.45 Å from the Se and 1.22 Å from the O."}}, {"method": "HSE06, with r²SCAN's change to the finer mesh in its energy", "charge": -1, "stable_for_fermi_levels_eV": null, "net_spin_μB": 1, "structure": "One Si lies between the sites, with 1 O at 1.67 Å and 4 Si at 2.31 to 2.91 Å. One Se lies on a 4-fold site of Si, with 3 Si at 2.39 to 2.44 Å and 1 O at 2.76 Å. One O lies between the sites, with 2 Si at 1.65 to 1.67 Å. A 4-fold site of Si is empty, 1.05 Å from the Si, 2.51 Å from the Se and 1.20 Å from the O. No atom near it has a moment of 0.1 μB.", "energy_eV": {"HSE06": -5398.394}, "of_which_Kumagai_Oba_correction_eV": 0.04}], "search": {"charges_tried": [-2, -1, 0, 1, 2, 3, 4], "r2SCAN_relaxations_in_the_small_cell": 413, "r2SCAN_relaxations_in_the_main_cell": 20, "HSE06_relaxations": 8}, "host_crystal": {"lattice": "relaxed in r²SCAN", "primitive_cell_Å": ["0.0000 2.7221 -2.7221", "-2.7221 -2.7221 0.0000", "0.0000 2.7221 2.7221"], "atoms_Å": ["Si -2.0415 0.6805 -2.0416", "Si -0.6805 2.0416 2.0416"], "static_permittivity_in_r2SCAN_xx_yy_zz": [11.7, 11.7, 11.7], "supercells": {"small": {"atoms": 64, "nearest_image_Å": 10.9}, "main": {"atoms": 216, "nearest_image_Å": 16.3, "matrix": [[-3, -6, -3], [-3, 0, 3], [-3, 0, -3]], "k_point": [0.23, -0.23, -0.25]}, "large": {"atoms": 512, "nearest_image_Å": 21.8}}}, "run_times": ["search of many r²SCAN relaxations, four at a time, in the small cell, 12 runs (64 to 65 atoms): 481 to 1,154 s each on 16 vCPUs (AMD EPYC, Intel Xeon).", "r²SCAN relaxation, in the main cell, 21 runs: 70 to 333 s each on 8 vCPUs (AMD EPYC).", "HSE06 band edges, in the primitive cell (2 atoms): 7 s on 32 vCPUs (AMD EPYC).", "r²SCAN band edges, in the primitive cell, 2 runs (2 atoms): 6 to 14 s each on 32 vCPUs (AMD EPYC).", "HSE06 relaxation, in the main cell, 9 runs: 7 to 21 s each on one H100.", "r²SCAN single point, in the main cell on 2×2×2 k-points, 15 runs: 87 to 301 s each on 16 vCPUs (AMD EPYC, Intel Xeon).", "r²SCAN single point, in the main cell, 6 runs: 73 to 151 s each on 8 vCPUs (AMD EPYC).", "r²SCAN relaxation, in the large cell: 113 s on 32 vCPUs (AMD EPYC).", "r²SCAN relaxation, in the large cell, 3 runs: 11 to 15 s each on one H100."]}